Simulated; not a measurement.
{"formula": "RbBe2(BO3)F2", "space_group": "R-3c", "property": "band gap", "method": {"name": "HSE06, without phonons or spin–orbit coupling, but for the values that name the coupling", "program": "dft"}, "structure": {"cell": {"a": 4.442, "c": 39.535}, "sites": [["Rb", "6b", 0, 0, 0], ["Be", "12c", 0, 0, 0.0976], ["B", "6a", 0, 0, 0.25], ["O", "18e", 0.3087, 0, 0.25], ["F", "12c", 0, 0, 0.1362]], "relaxed_in": "r²SCAN", "starting_structure": "a calculated one from the Open Quantum Materials Database"}, "values": {"band_gap_eV": 7.93, "gap_type": "direct", "valence_top_at": "Γ", "conduction_bottom_at": "Γ", "least_direct_gap_eV": 7.93, "band_gap_with_spin_orbit_eV": 7.93}, "measured": ["Measured on RbBe2BO3F2 (R32): optical gap 8.18 eV (UV absorption edge).", "Measured on RbBe2BO3F2 (R32): optical gap 7.75 eV (UV absorption edge)."], "ground_state": {"method": "r²SCAN", "program": "dft", "energy_above_hull_meV_per_atom": 0, "band_gap_eV": 6.74, "magnetic_order": "none"}, "notes_on_the_results": {"notes": ["Spin–orbit coupling doesn't change the gap in r²SCAN on this structure, and so is taken not to change HSE06's."], "on_the_method": {"known_error": "In our tests on 19 crystals other than halides to which it gave over 6 eV, HSE06 missed the measured gap, mostly an edge of absorption, by 0.65 eV on average, and was usually too narrow."}}, "run_times": {"this_property": ["HSE06 single point with band energies (18 atoms, 25 k-points, bands at 3 k-points): 14 s on 16 vCPUs (AMD EPYC).", "r²SCAN+SOC single point with band energies (18 atoms, 49 k-points, with a search for the band edges over many further k-points): 9 s on 16 vCPUs (AMD EPYC).", "Together these used 6.1 vCPU-minutes.", "Of these, the runs added for a study of the band edges with spin–orbit coupling (methods run: r²SCAN+SOC) used 2.4 vCPU-minutes.", "A calculation may also rest on runs that weren't added for it."]}}